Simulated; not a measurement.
{"formula": "SnO2", "space_group": "P4_2/mnm", "property": "point defect", "of": {"defect": "Al on Sn's site"}, "method": {"name": "r²SCAN supercell at one k-point, searched from several starting structures in PBEsol, relaxed in VASP, given its energies by single points in our DFT code, corrected for its size, and set against HSE06's band edges", "program": "VASP 6.6.1 for the supercells' structures, with our DFT code for their energies, our DFT code for the band edges and the permittivity, and pydefect 0.10.1 for the correction", "known_error": "Twenty-four acceptors' levels were 0.26 eV from measured ones on average, and mostly too deep; formation energies were 0.5 eV off for Schottky and Frenkel pairs, nearly all in halides, and a like calculation of neutral oxygen vacancies was 0.8 eV off. All those tests but the oxygen vacancies' had VASP's energies for the supercells, and not our DFT code's. The cells weren't relaxed again in our DFT code, which would usually change the energies only slightly."}, "notes": ["Charges from +3 to −1 were calculated, in a supercell of 72 atoms whose images lie 9.5 Å apart. There, at one mean-value k-point, away from Γ, VASP relaxed 14 defect structures with PBEsol, and then, with r²SCAN, the best at each charge that the defect held. A relaxation stops, often at its first step in the second functional, once it is predicted to gain under 4 meV more in the first or 8 meV in the second, and that gain is counted. One that runs out of steps may have up to 50 meV left. The size correction (after Kumagai and Oba) uses a static permittivity of 9.6 to 11.9 by axis.", "O₂ is taken as no richer than at 1000 K and 1 bar, and all else is at 0 K.", "The remaining notes are on the crystal's structure and ground state.", "The gap of an oxide of Zn, Cd, In or tetravalent Sn in r²SCAN is often half the real one."], "caution": "Some of these results are doubtful; see the notes after them.", "values": {"host_band_gap_eV": 2.84, "stable_charges": [1, 0, -1], "further_charges_may_be_stable": true, "transition_levels": [{"charges": "+1/0", "above_valence_band_eV": null, "below_conduction_band_eV": null}, {"charges": "0/-1", "above_valence_band_eV": 1.1, "below_conduction_band_eV": 1.74}], "formation_energy_with_fermi_level_at_valence_band_top_eV": {"+2": null, "+1": null, "0": 2.24, "-1": 3.34}, "formation_energy_with_fermi_level_in_mid_gap_eV": 1.92, "growth_for_these_energies": {"favours_the_defect": "most", "chemical_potentials_from_elements_at_0_K_eV": {"Al": -6.62, "Sn": -3.41}, "in_equilibrium_with": ["O₂ gas at 1000 K and 1 bar", "solid Al₂O₃ from the Materials Project"]}, "unpaired_electrons": {"+1": null, "0": 1, "-1": 0}}, "structure": {"cell": {"a": 4.76, "c": 3.201}, "sites": [["Sn", "2a", 0, 0, 0], ["O", "4f", 0.3059, 0.3059, 0]], "relaxed_in": "r²SCAN", "starting_structure": "a calculated one from the Materials Project"}, "ground_state": {"method": "r²SCAN", "program": "our DFT code", "energy_above_hull_meV_per_atom": 0, "magnetic_order": "none"}, "notes_on_the_results": {"notes": ["Aligned by the mean electrostatic potential, HSE06's valence-band top lies 0.90 eV below r²SCAN's, and its conduction-band bottom 0.15 eV above r²SCAN's, whose gap is 1.80 eV with the supercell's settings. These values leave out spin–orbit coupling, which hardly changes the ground state's gap. Unless it is said below, a deep level stays put while those edges move, so its depth changes by that edge's shift.", "The formation energies and levels are from single points in our DFT code with r²SCAN, at the same k-point, on the structures that VASP relaxed: the perfect cell's and the defect's at charges of +2, +1, 0 and −1, and also as the trapped hole distorts it. The elements' energies are our DFT code's too, as the chemical potentials are. The structures, the spins, the orbitals that decide which states count and the relaxation that follows a capture are VASP's. So are r²SCAN's own gap and band edges above.", "It isn't clear whether one of its orbitals shifts with a band edge from r²SCAN to HSE06, which leaves its donor level unsettled.", "At a charge of −1, it has 6 O at 1.96 Å, where Sn had 6 O at 2.06 Å. At a charge of 0, with one unpaired electron and 59% of the atoms' spin on six O, it has 6 O at 1.95 Å, where Sn had 6 O at 2.06 Å. At a charge of +1, it has 6 O at 1.82 to 2.05 Å, where Sn had 6 O at 2.06 Å, and lies 0.3 Å off the site, and one O atom has moved 1.0 Å off its site.", "The following capture's numbers are only for information, and aren't settled, since its level may in truth be shallow. At a charge of 0 the defect can capture an electron from the conduction-band bottom, which frees 1.74 eV. The atoms then move, by 0.5 amu^½ Å in mass-weighted distance, and give 0.34 eV to phonons, so the emission peaks at 1.40 eV. Of that relaxation, 0.27 eV is the correction for the cell's size, mostly for the ions' polarisation beyond it. The motion and its forces are only those within the cell. They relax too little within the cell for the phonons' energy to be told from noise, but by a classical estimate the band is 0.31 eV wide at half its height at 300 K. As it came, that energy is 74 meV, for a Huang–Rhys factor of 4.6, which is only for information. The two states' parabolas cross 1.5 eV up, which is the classical barrier to capture without light. Any error in HSE06's gap passes into these energies.", "At a charge of +2, where it isn't stable, the last carriers may be the band's own, which only so small a cell holds near the defect. The depth of the level (0/−1) is nearly all the valence-band top's move to HSE06's and the size correction, so it may in truth be shallow. This Al has no valence electron left to give once the defect's charge is −1, so at +1 the further holes are on the host's atoms, some of which may have formed a new bond. Only the nearest neighbours are listed, so longer bonds may be left out. HSE06 often makes so wide a gap too narrow, by a few tenths of an eV or, in the widest, by over 2 eV, so levels may lie further from one edge or both than is given, and one just inside the true gap may be missed. The edges' error also passes into the formation energies of charged states, and of those with a shallow or localised carrier.", "With two or more holes, this defect may have a lower structure than the search found, since two O atoms can then bond, and not every pair was tried. So the values that this is likeliest to change aren't given, and the others are for the structures that were found.", "The remaining notes are on the crystal's structure and ground state.", "The crystal's relaxation began in space group Pnnm with 6 atoms in the primitive cell, and ended within 0.03 Å of the higher symmetry of space group P4_2/mnm."]}, "run_times": {"this_property": ["Our DFT code, r²SCAN single point, 7 runs: from 5 s (6 atoms, 175 k-points) to 2.3 min (72 atoms, 1 k-point, spin-polarised, charged cell) on 4 vCPUs, summing to 8.5 min.", "Our DFT code, HSE06 single point (6 atoms, 175 k-points): 10 s on 16 vCPUs (AMD EPYC).", "Our DFT code, r²SCAN single point with band energies, 2 runs (6 atoms, 250 k-points): 5 s (bands at 4 k-points) and 10 s (bands at 22 k-points) on 4 vCPUs.", "Our DFT code, r²SCAN DFPT Γ-point phonons, permittivity and Born charges with their ground state (6 atoms, 192 k-points, further k-points of its own for the field's response): 42 s on 4 vCPUs (AMD EPYC).", "pydefect, finite-size charge corrections, 21 runs: 2 to 4 s each on 4 vCPUs, summing to 47 s.", "Its runs, timed or not, include those on the perfect crystal, and any on an element, but not those behind its hull of competing phases."]}}